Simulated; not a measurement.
{"formula": "SrCaAu2Al2", "space_group": "P-3m1", "property": "relaxed structure and formation energy", "method": {"name": "r²SCAN", "program": "our DFT code", "known_error": "On alloys and other crystals with few anions or none in our tests, it missed measured formation enthalpies by 0.05 eV per atom and volumes by 1.5% on average. Its competing phases and elements may have used any of our builds. Put on one zero, their energies agreed within 0.13 meV per atom in nine of ten, but about one magnetic run in fifty ended in another state."}, "notes": ["A learned potential took the relaxation's first steps, and DFT finished it. No distortion of lower symmetry was looked for, except any that an order of spins or orbitals brings, so the crystal may be unstable against one.", "The values with spin–orbit coupling rest on a further run, with no atom moved. All the others leave it out. In our tests on six compounds, our DFT code and VASP differed by 0.01 eV per atom on average in the coupling's effect on the formation energy.", "The hull is built from a list of measured and predicted phases of these elements, in the same method. Most of those were relaxed by a learned potential and then loosely by DFT, which in a few left the potential's cell as it was.", "In our tests the cohesive energies of 22 transition metals missed by 0.4 eV per atom on average, and a compound carries its elements' errors in proportion.", "The states at the Fermi level are averaged over about 0.1 eV.", "The formation energy is relative to fcc Sr (ferromagnetic in r²SCAN, unlike the real metal; the moments lower that metal by about 8 meV per Sr atom), fcc Ca, fcc Au and fcc Al.", "Our list of phases has no other structure of this formula, so none was compared."], "values": {"formation_energy_eV_per_atom": -0.654, "energy_above_hull_meV_per_atom": 62, "cohesive_energy_eV_per_atom": 3.64, "band_gap_eV": 0.0, "states_at_fermi_level_per_eV_per_atom": 0.54, "unenhanced_sommerfeld_coefficient_mJ_per_K2_per_mol_of_atoms": 1.28, "density_g_per_cm3": 6.7, "volume_Å3_per_atom": 23.79, "magnetic_order": "none", "formation_energy_with_spin_orbit_eV_per_atom": -0.678, "band_gap_with_spin_orbit_eV": 0.0, "states_at_fermi_level_with_spin_orbit_per_eV_per_atom": 0.57, "dimensions_of_bonding": 3, "is_polar": false, "nearest_neighbours_Å": {"Au–Al": 2.62, "Ca–Al": 3.14, "Sr–Au": 3.46}, "neighbours": {"Sr": "6 Au at 3.46 Å and 6 Al at 3.47 Å", "Ca": "6 Al at 3.14 Å and 6 Au at 3.14 Å", "Au": "3 Al at 2.62 Å, 3 Ca at 3.14 Å and 3 Sr at 3.46 Å", "Al": "3 Au at 2.62 Å, 3 Ca at 3.14 Å and 3 Sr at 3.47 Å"}, "lowest_mixture_of_other_formulas": [{"formula": "CaAuAl", "space_group": "Pnma", "share_of_atoms": 0.5, "formation_energy_eV_per_atom": -0.752, "structure_is_from": "the Materials Project"}, {"formula": "SrAuAl", "space_group": "P2_13", "share_of_atoms": 0.5, "formation_energy_eV_per_atom": -0.682, "structure_is_from": "Alexandria"}], "energy_above_that_mixture_meV_per_atom": 62}, "structure": {"cell": {"a": 4.534, "c": 8.017}, "sites": [["Sr", "1a", 0, 0, 0], ["Ca", "1b", 0, 0, 0.5], ["Au", "2d", "1/3", "2/3", 0.283], ["Al", "2d", "1/3", "2/3", 0.7158]], "relaxed_in": "r²SCAN", "before_relaxation": {"source": "a calculated one from the Alexandria database", "space_group": "P-3m1", "cell": {"a": 4.589, "c": 7.913}, "sites": [["Sr", "1a", 0, 0, 0], ["Ca", "1b", 0, 0, 0.5], ["Au", "2d", "1/3", "2/3", 0.2831], ["Al", "2d", "1/3", "2/3", 0.7154]]}}, "notes_on_the_results": {"notes": ["No lower state came from starting with parallel or opposed spins."]}, "run_times": {"relaxation_and_ground_state": ["The learned potential PET-MAD, first guess at the structure, which DFT may not use (6 atoms): 12 s on 4 vCPUs (AMD EPYC).", "Our DFT code, r²SCAN single point, 9 runs: from 7 s (6 atoms, 288 k-points, light settings) to 20 s (12 atoms, 144 k-points, spin-polarised, light settings) on 4 vCPUs (AMD EPYC), summing to 1.9 min.", "Our DFT code, r²SCAN single point, 2 runs (12 atoms, 144 k-points, spin-polarised, light settings): 12 to 13 s each on 16 vCPUs (AMD EPYC).", "Our DFT code, r²SCAN relaxation (6 atoms, 320 k-points, 5 steps): 17 s on 4 vCPUs (AMD EPYC).", "Our DFT code, r²SCAN relaxation (6 atoms, 847 k-points, 6 steps): 12 s on 16 vCPUs (AMD EPYC).", "Our DFT code, r²SCAN single point with band energies (6 atoms, 375 k-points, bands at 208 k-points): 15 s on 4 vCPUs (AMD EPYC).", "Our DFT code, r²SCAN single point with density of states (6 atoms, 196 k-points, 1,568-point k-mesh for the density of states): 12 s on 4 vCPUs (AMD EPYC).", "Our DFT code, r²SCAN+SOC single point with density of states (6 atoms, 196 k-points, 1,568-point k-mesh for the density of states): 20 s on 16 vCPUs (AMD EPYC).", "Together these used 27 vCPU-minutes."]}}